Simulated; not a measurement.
{"formula": "Nb5Sb", "space_group": "Cmmm", "property": "Bader charges", "method": {"name": "r²SCAN, with Bader's analysis of the density", "program": "our DFT code", "known_error": "In our tests on over 100 crystals, our DFT code's and VASP's mean charges of an element differed by 0.01 e in the median, and by about 0.3 e at most, in perchlorates, where our DFT code's match a calculation with all the electrons."}, "notes": ["Sites are numbered by element in the order of the structure's list, and are given only where an element's atoms differ by 0.05 e or more.", "A Bader charge is not an oxidation state: in a salt it's usually smaller, and in an alloy it also counts how the atoms share the space.", "Our own script averages the atoms' charges, and gives any maximum of the density on a bond between two like atoms of a non-metal or metalloid to those atoms.", "Electrons between the atoms, as in an electride, count as an atom's unless the density has a maximum there.", "The values leave out spin–orbit coupling."], "structure": {"cell": {"a": 4.584, "b": 13.74, "c": 3.522}, "sites": [["Nb", "2a", 0, 0, 0], ["Nb", "4i", 0, 0.3275, 0], ["Nb", "4j", 0, 0.162, 0.5], ["Sb", "2c", 0.5, 0, 0.5]], "relaxed_in": "r²SCAN", "starting_structure": "a calculated one from the Alexandria database"}, "values": {"mean_charges_e": {"Nb": 0.21, "Sb": -1.06}, "charges_of_unlike_sites_e": {"Nb1": 0.32, "Nb2": 0.21, "Nb3": 0.16}, "mean_basin_volumes_Å3": {"Nb": 17.5, "Sb": 23.5}}, "ground_state": {"method": "r²SCAN", "program": "our DFT code", "energy_above_hull_meV_per_atom": 80, "magnetic_order": "none"}, "run_times": {"this_property": ["Our DFT code, r²SCAN single point with Bader charges (6 atoms, 756 k-points): 25 s on 4 vCPUs (Intel Xeon)."]}}